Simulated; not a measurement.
{"property": "capture of carriers at a defect's level", "host": "Hf₀.₅Zr₀.₅O₂ in hafnia's polar orthorhombic form, with Hf and Zr in alternate (001) planes", "formula": "HfZrO4", "space_group": "Pc", "defect": "F on a site of O next to Si on a site of Hf", "symbol": "F_O–Si_Hf", "level": "(-1/-2)", "lies_on": "site 3 of O's 4 kinds (2 Hf and 2 Zr at a mean 2.19 Å in the crystal)", "method": "Every value is calculated by DFT, and not measured, in our plane-wave PAW DFT code. Each is under its method's name: the screened hybrid HSE06; DD-r²SCAN, which is r²SCAN with a share of 1/ε∞ = 0.205 of unscreened exact exchange; the middle-range hybrid HISS; or plain r²SCAN, whose gap is too narrow. The cell has 144 sites, on r²SCAN's lattice, with one mean-value k-point and smooth cutoffs centred on 510 eV (HSE06 and HISS) and 570 eV (DD-r²SCAN and r²SCAN). Each charge's start came from a search of many sites, shapes and spins in r²SCAN and HSE06, on an earlier build. HSE06 relaxed those starts. To find two states that a downhill path joins, one charge's structure is then given the other charge and relaxed. Each method relaxed both states at those spins, and followed each along the line through the minima, with closed shells kept unpolarised. Lower electronic states were searched for at both minima's structures, and not at the other points. The points take a looser SCF tolerance than the default, which moved a test's energy by under 0.2 meV. Where the carrier leaves its orbital on the defect, the difference of the two curves is extended as a straight line. Levels have Kumagai and Oba's correction (Phys. Rev. B 89, 195205), and count from that method's own band edges. The ions beyond the cell are added, as a second vibration that a point charge displaces, to the relaxation energies, Huang–Rhys factors, light, barriers and cross-sections. Cross-sections follow Alkauskas, Yan and Van de Walle (Phys. Rev. B 90, 075202), on each method's anharmonic curves. All take HSE06's electron–phonon coupling with the bands within 26 meV of the edge, uncorrected for the cell's charge, and a point charge's Sommerfeld factor at HSE06's harmonic mean mass. That analysis is by our own code. There is no spin–orbit coupling, dispersion term, vibrational entropy or narrowing of the gap by vibrations.", "lab_check": {"result": "This kind missed most of the marks that were set before it was compared with measurements. Only its levels passed. The figures are HSE06's, mostly for Si, Ge and GaN, and no gate oxide or silicon nitride was checked.", "levels": "Passed in HSE06 and DD-r²SCAN, and missed in the other two. 55 of 57 were found, and missed by 0.13 eV on average (10% of the gap), and by up to 0.67. DD-r²SCAN's missed by 0.13, HISS's by 0.18 and r²SCAN's by 0.28. Differences within a host missed by 0.14 eV, which is 90% of their mean size, though those over 0.2 eV had the right sign in 93% of pairs. The only three in oxides (Ga₂O₃ and ZnO) were all about 0.4 eV too shallow (34 to 71% of their depth). HSE06's gaps of GaN and AlN are 8% too narrow, and the other hybrids' 5 to 16% too wide. Oxides' gaps may be further off.", "relaxation_energies": "Missed. 20 were too large by 0.17 eV on average (53% of the measured mean), as an offset and not a factor, and the other hybrids' were larger still. In GaN about 0.07 eV of that comes from how the measured ones are defined. Changes within a host were good to 28%, and those over 0.1 eV had the right sign in 96% of pairs. Ten phonon energies were 37% too low, largely as they leave out the ions beyond the cell.", "light": "Missed. All 16 energies were too low, by 0.45 eV on average (17%; DD-r²SCAN's missed by 12% and HISS's by 11%) and by up to 1.3 in ZnO, though changes over 0.2 eV within a host all had the right sign. Ten widths in GaN were within 11% on average, but their order was unreliable.", "cross_sections": "Missed badly. 30 of 44 got a value. The 16 that release under three times their relaxation energy were off by a median factor of 10, and by up to 10⁵. The other 14 were off by a median factor of about 6,000, and by up to 10¹⁰ or more, nearly all too low, as were all 7 at attractive centres.", "barriers": "Missed. The cross-sections' own had a value for only 11, which missed by 0.02 eV on average, or as much as their size. Of the 16 classical barriers on the curves, 8 were under 0.1 eV, and the rest were 0.12 to 2.3 eV. So a high barrier or a small cross-section here doesn't show that the real capture is slow."}, "known_error": "A random sample, of 69 levels of 25 defects, was repeated in HSE06 in a cell about twice as large, at one k-point. In gaps over 2 eV the levels moved by 0.3% of the gap on average, the relaxation energies by 1.5% of their mean and the barriers by 5% of theirs. In narrower gaps those were 1.3%, 7% and 27%, the last mostly in a few cases. Cross-sections typically moved under twofold, but at worst by over 10⁵ (in Ge). By the later, fuller set of those repeats, about one in nine distances between the minima, and one in seven Huang–Rhys factors, moved by 10% or more. Searching 26 crossings in all coordinates changed their barriers by about 20% of their mean, and lowered 5 by over 0.1 eV. In a small cell, VASP's HSE06 repeated 172 sums of the two relaxation energies to 0.3% of their mean in the wider gaps, and to 0.5% in the narrower. In one more it ended in another electronic state, and was 55% higher. A barrier that rests on an extended curve is rough. Searching 61 defects again, with three times the random moves, found a lower state at 7 of their 183 stable charges (4%).", "definitions": "Q is the mass-weighted distance along the straight line from the higher charge's minimum (x = 0) to the lower's (x = 1). A charge's relaxation energy is its energy at the other's structure above its own minimum. Its phonon energy is from the cell's curvature along Q about that minimum, and its Huang–Rhys factor counts the phonons in its relaxation. A barrier on the curves is the least classical energy at which the two states meet, with the carrier at its band's edge. Tunnelling or a crossing off the line can make a real activation energy far lower, and a repulsive centre's field adds to it. Marcus's is (released − λ)²/4λ, for the mean relaxation energy λ, where the two are within twofold. A capture is inverted if it releases more than the final charge's relaxation energy. Light's energies are vertical ones, between the level and that band's edge. They're given where they lie in the gap and both charges keep the carrier on the defect, and don't show that it glows. A width is at half height, for a Gaussian. It takes one vibration along the line for all those in the cell, and so is narrower than they would give wherever soft and stiff ones both take part. A cross-section is for direct capture by many phonons alone, into one final structure, and is the coefficient over √(3kT/m), with the density-of-states mass. It leaves out capture through excited or hydrogen-like states, other vibrations, Auger capture and light, so a real one can be far larger. The carrier is taken to be in its band, though many oxides trap holes by themselves. A host's atom between the sites, with an empty site beside it, has sometimes just swung aside by about 1 Å, with its bonds whole. A small v is a vacancy.", "notes_with_values_in_HSE06_unless_they_name_another_method": ["In this host HSE06 traps a hole with no defect, about 0.35 eV from its band's edge. So a defect binds one only by as much as its level is deeper than that.", "Some of these results are doubtful; see the notes after them."], "band_gap_eV": {"HSE06": 5.62, "DD-r²SCAN": 6.33, "HISS": 6.49, "r²SCAN": 4.47}, "level_above_valence_band_eV": {"HSE06": 5.48, "DD-r²SCAN": 5.85, "HISS": 6.19, "r²SCAN": 4.57}, "distance_between_the_minima_u½Å": {"HSE06": 2.96, "DD-r²SCAN": 2.85, "HISS": 1.94, "r²SCAN": 2.67}, "longest_move_of_an_atom_Å": {"HSE06": 0.21, "DD-r²SCAN": 0.19, "HISS": 0.13, "r²SCAN": 0.18}, "part_of_each_relaxation_energy_from_ions_beyond_the_cell_eV": 0.29, "states": [{"charge": -1, "net_spin_μB": 0, "structure_in_HSE06": "One F lies 0.56 Å from a 4-fold site of O, with 1 Hf at 2.12 Å, 2 Zr at 2.17 to 2.35 Å and 3 O at 2.43 to 2.52 Å. One Si lies 0.51 Å from a 7-fold site of Hf, with 3 O at 1.73 to 1.81 Å. Those two atoms are 2.91 Å apart.", "relaxation_energy_eV": {"HSE06": 0.79, "DD-r²SCAN": 0.83, "HISS": 0.89, "r²SCAN": 0.67}, "phonon_energy_meV": {"HSE06": 23, "DD-r²SCAN": 24, "HISS": 38, "r²SCAN": 22}, "Huang_Rhys_factor": {"HSE06": 25.0, "DD-r²SCAN": 26.0, "HISS": 19.0, "r²SCAN": 21.0}}, {"charge": -2, "net_spin_μB": 1, "structure_in_HSE06": "One F lies 0.78 Å from a 4-fold site of O, with 1 Hf at 2.08 Å, 2 Zr at 2.13 to 2.29 Å and 3 O at 2.43 to 2.47 Å. One Si lies 0.48 Å from a 7-fold site of Hf, with 3 O at 1.73 to 1.83 Å. Those two atoms are 3.04 Å apart.", "relaxation_is_a_rough_one_from_an_extended_curve_in": "HSE06, DD-r²SCAN, HISS and r²SCAN", "relaxation_energy_eV": {"HSE06": 0.72, "DD-r²SCAN": 0.74, "HISS": 0.85, "r²SCAN": 0.61}, "phonon_energy_meV": {"HSE06": 21, "DD-r²SCAN": 23, "HISS": 37, "r²SCAN": 18}, "Huang_Rhys_factor": {"HSE06": 24.0, "DD-r²SCAN": 23.0, "HISS": 19.0, "r²SCAN": 21.0}}], "electron_capture": {"reaction": "F_O–Si_Hf(-1) + e⁻ → F_O–Si_Hf(-2)", "centre": "repulsive", "energy_released_eV": {"HSE06": 0.14, "DD-r²SCAN": 0.48, "HISS": 0.3, "r²SCAN": -0.1}, "barrier_rests_on_an_extended_curve_in": "HSE06, DD-r²SCAN and r²SCAN", "barrier_on_the_curves_eV": {"HSE06": 0.12, "DD-r²SCAN": 0.02, "HISS": 0.1, "r²SCAN": 0.21}, "Marcus's_barrier_eV": {"HSE06": 0.12, "DD-r²SCAN": 0.03, "HISS": 0.09, "r²SCAN": 0.22}, "absorbed_light_that_frees_the_carrier_eV": {"HSE06": 0.93, "DD-r²SCAN": 1.31, "HISS": 1.2, "r²SCAN": 0.57}, "direct_multiphonon_cross_section_at_300_K_cm²": {"HSE06": 1.3e-18, "DD-r²SCAN": 6.3e-17, "HISS": 1.7e-18, "r²SCAN": 1.8e-20}, "its_range_among_the_hybrids_in_decades": 1.7, "in_HSE06": {"coupling_eV_per_u½Å": 0.019, "coupling_taken_at": "F_O–Si_Hf(-2)", "Sommerfeld_factor_at_300_K": 0.015, "coefficient_at_300_K_cm³_per_s": 1.1e-11, "cross_section_cm²": {"150 K": 4.7e-20, "450 K": 5.8e-18}, "its_activation_energy_near_300_K_eV": 0.11}}, "hole_capture": {"reaction": "F_O–Si_Hf(-2) + h⁺ → F_O–Si_Hf(-1)", "centre": "attractive", "energy_released_eV": {"HSE06": 5.48, "DD-r²SCAN": 5.85, "HISS": 6.19, "r²SCAN": 4.57}, "barrier_rests_on_an_extended_curve_in": "HISS", "barrier_on_the_curves_eV": {"HSE06": "over 2.5", "DD-r²SCAN": "over 2.5", "HISS": "over 2.5", "r²SCAN": "over 2.5"}, "Marcus's_barrier_eV": {"HSE06": "over 2.5", "DD-r²SCAN": "over 2.5", "HISS": "over 2.5", "r²SCAN": "over 2.5"}, "emitted_light_eV": {"HSE06": 4.69, "DD-r²SCAN": 5.02, "HISS": 5.3, "r²SCAN": 3.89}, "its_width_at_0_K_eV": {"HSE06": 0.44, "DD-r²SCAN": 0.45, "HISS": 0.49, "r²SCAN": 0.43}, "doubts_on_the_cross_section": "In HSE06 the capture releases over three times its relaxation energy, where one vibration gives far too little, and other routes usually take over. An attractive centre often captures much faster through its hydrogen-like states.", "direct_multiphonon_cross_section_at_300_K_cm²": {"HSE06": "under 1e-24", "DD-r²SCAN": "under 1e-24", "HISS": "under 1e-24", "r²SCAN": "under 1e-24"}, "in_HSE06": {"coupling_eV_per_u½Å": 0.0046, "coupling_taken_at": "F_O–Si_Hf(-2)", "Sommerfeld_factor_at_300_K": 18.0}}, "agreement_between_methods": {"the_level_lies": {"in the gap's upper half": "HSE06, DD-r²SCAN and HISS", "outside the gap": "r²SCAN"}, "the_lower_barrier_on_the_curves_is": {"the electron's": "HSE06, DD-r²SCAN, HISS and r²SCAN"}, "the_electron's_capture_is": {"not inverted": "HSE06, DD-r²SCAN, HISS and r²SCAN"}, "the_hole's_capture_is": {"inverted": "HSE06, DD-r²SCAN, HISS and r²SCAN"}, "range_of_λ_among_the_hybrids_as_percent_of_its_mean": 15}, "atoms_in_HSE06": {"orbital_that_takes_the_carrier": "By Löwdin's projections at x = 0.5 and one k-point, which can make like atoms differ, it has 36% on Zr2 (mostly d), 29% on Zr1 (mostly d) and 6% on Si1 (mostly s), and 7% on the half of the atoms that is furthest from the defect.", "bonds_and_near_distances_that_change_most_Å_from_-1_to_-2": ["Zr1–Zr2 3.64 → 3.42", "Zr1–O12 2.113 → 2.235", "Zr1–O9 2.079 → 2.178", "Zr2–O13 1.984 → 2.075", "Zr2–O11 2.260 → 2.337", "Zr2–F1 2.350 → 2.288", "Zr2–O5 2.146 → 2.201"], "columns": "atom | place at x = 0, in Å from the defect's middle | move to x = 1, in Å | moments at x = 0 and 1, in μB | Bader charges likewise", "nearest_atoms": ["F1 | 0.60 -1.14 -0.68 | 0.16 -0.13 -0.06 | 0.00 0.02 | -0.83 -0.83", "Si1 | -0.60 1.14 0.68 | 0.01 -0.05 -0.05 | 0.00 0.06 | 1.86 1.83", "O1 | -1.54 2.49 0.13 | -0.02 -0.07 -0.04 | 0.00 0.00 | -1.53 -1.54", "O2 | -0.22 1.71 2.34 | -0.02 -0.03 -0.02 | 0.00 0.01 | -1.51 -1.50", "O3 | 0.98 1.73 0.01 | -0.02 -0.01 0.02 | 0.00 0.00 | -1.52 -1.53", "Hf1 | 1.94 -1.75 0.84 | 0.05 -0.02 0.03 | 0.00 0.01 | 2.79 2.78", "Zr1 | -1.21 -1.69 -1.75 | 0.07 0.14 0.08 | 0.00 0.27 | 2.75 2.56", "Zr2 | 1.55 0.70 -1.79 | -0.08 -0.05 0.03 | 0.00 0.37 | 2.74 2.47", "O4 | 0.48 -0.64 -3.05 | -0.01 -0.03 -0.07 | 0.00 0.03 | -1.39 -1.41", "O5 | 2.92 -0.31 -0.48 | 0.05 0.00 0.02 | 0.00 0.01 | -1.39 -1.40", "O6 | 1.05 -3.48 0.15 | 0.02 -0.04 0.05 | 0.00 0.00 | -1.38 -1.38", "O7 | 0.59 -0.82 2.09 | 0.01 -0.02 -0.01 | 0.00 0.01 | -1.34 -1.35", "O8 | -2.31 -0.40 2.10 | 0.01 0.01 -0.01 | 0.00 0.01 | -1.33 -1.33", "O9 | -0.24 -3.37 -2.48 | 0.02 0.02 0.02 | 0.00 0.00 | -1.38 -1.38", "O10 | -0.22 1.70 -2.52 | 0.01 0.08 -0.11 | 0.00 0.03 | -1.37 -1.37", "O11 | 3.12 -0.33 -3.04 | 0.01 -0.03 -0.02 | 0.00 0.01 | -1.39 -1.39", "O12 | -2.83 -2.74 -2.58 | 0.01 0.03 0.01 | 0.00 0.01 | -1.36 -1.36", "O13 | 2.41 2.32 -2.54 | -0.02 0.02 0.01 | 0.00 0.01 | -1.36 -1.38"]}, "curves_in_HSE06": {"columns": "x | Q in u½Å | the cell's energy in eV above its own minimum, of F_O–Si_Hf(-1) | of F_O–Si_Hf(-2). Brackets mark a point that the curve leaves out, as one charge's electrons are changing their state there or before it, and a dash one that wasn't obtained.", "points": ["-1.91 | -5.64 | 2.615 | (2.810)", "-1.44 | -4.27 | 1.419 | (1.648)", "-0.99 | -2.92 | 0.626 | (0.885)", "-0.52 | -1.53 | 0.159 | (0.443)", "0.00 | 0.00 | 0.000 | (0.279)", "0.25 | 0.74 | 0.034 | (0.218)", "0.50 | 1.48 | 0.131 | 0.106", "0.75 | 2.22 | 0.287 | 0.028", "1.00 | 2.96 | 0.501 | 0.000", "1.57 | 4.63 | 1.212 | 0.153", "2.11 | 6.24 | 2.234 | 0.617", "2.65 | 7.82 | 3.618 | 1.420", "3.18 | 9.41 | 5.444 | 2.624"]}, "repeats": {"HSE06_in_96_sites_at_one_k_point": {"note": "A relaxation energy is a rough one, from an extended curve.", "level_above_valence_band_eV": 5.51, "distance_u½Å": 2.86, "relaxation_energies_eV": [0.79, 0.66], "barriers_eV": {"electron": 0.14, "hole": "over 2.5"}}, "HSE06_in_312_sites_at_one_k_point": {"note": "A relaxation energy is a rough one, from an extended curve.", "level_above_valence_band_eV": 5.5, "distance_u½Å": 3.0, "relaxation_energies_eV": [0.79, 0.62], "barriers_eV": {"electron": 0.13, "hole": "over 2.5"}, "cross_sections_at_300_K_cm²": {"electron": 2.3e-18, "hole": "under 1e-24"}}}, "host_crystal": {"primitive_cell_Å": ["0.0000 5.0511 0.0000", "-0.0077 0.0000 5.0781", "5.2654 0.0000 -0.0080"], "supercell_matrix": [[-2, 1, -1], [1, -2, -1], [-1, -2, 1]], "nearest_image_Å": 12.5, "means_over_directions_in_r²SCAN": {"optical_permittivity": 4.88, "static_permittivity": 23.6, "mean_longitudinal_optical_phonon_meV": 83}, "masses_of_one_band_and_valley_in_HSE06": {"electron": {"density_of_states": 1.8, "harmonic_mean": 1.8}, "hole": {"density_of_states": 2.5, "harmonic_mean": 1.7}}}, "notes_on_the_results": {"notes_with_values_in_HSE06_unless_they_name_another_method": ["This F_O–Si_Hf(-2) lies 0.36 eV above the lowest that was found at that charge, which lies on site 1 of O's 4 kinds (1 Hf and 2 Zr at a mean 2.11 Å in the crystal). The level between the two charges' lowest states, which needs a change of site, is at 5.12 eV from the valence band's edge.", "In r²SCAN the level lies outside the gap, so one of the two charges would give up its carrier to a band.", "With no defect, this host traps electrons in HSE06, and this level is little deeper than that, if at all. "]}, "run_times": ["HSE06 relaxation and search for lower electronic states in our DFT code, 4 runs (144 atoms): 27 to 49 s each on one H100.", "HSE06 in our DFT code: both charges' relaxations, the points of both curves, and the searches for lower electronic states, 3 runs (96 to 312 atoms): 127 to 877 s each on one H100.", "HSE06 relaxation of the perfect supercell, and band edges in the primitive cell, in our DFT code, 2 runs (96 to 144 atoms): 12 to 24 s each on one H200.", "HSE06 electron–phonon couplings with the band edges in our DFT code, 2 runs (144 to 312 atoms): 110 to 564 s each on one H100.", "DD-r²SCAN in our DFT code: both charges' relaxations, the points of both curves, and the searches for lower electronic states (144 atoms): 312 s on one H100.", "DD-r²SCAN relaxation of the perfect supercell, and band edges in the primitive cell, in our DFT code (144 atoms): 31 s on one H200.", "HISS in our DFT code: both charges' relaxations, the points of both curves, and the searches for lower electronic states (144 atoms): 462 s on one H100.", "HISS relaxation of the perfect supercell, and band edges in the primitive cell, in our DFT code (144 atoms): 34 s on one H200.", "r²SCAN in our DFT code: both charges' relaxations, the points of both curves, and the searches for lower electronic states (144 atoms): 1,715 s on 32 vCPUs (AMD EPYC 9755).", "r²SCAN relaxation of the perfect supercell, and band edges in the primitive cell, in our DFT code (144 atoms): 30 s on 32 vCPUs (AMD EPYC).", "HSE06 relaxation of the perfect supercell, and band edges in the primitive cell, in our DFT code (312 atoms): 29 s on one H100.", "HSE06 search for the two states' crossing in all coordinates, in our DFT code (144 atoms): 307 s on one H100.", "two points in the RPA on HSE06's orbitals in our DFT code, in the small cell, 2 runs (96 atoms): 276 to 1,763 s each on one H100."]}